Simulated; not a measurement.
{"formula": "Ag2VO2(AsO4)", "space_group": "P-1", "property": "point defect", "of": {"defect": "Sr on Ag's site", "site": ["Ag", "2i", 0.3136, 0.5956, 0.6514]}, "method": {"name": "HSE06 supercell at one k-point, with the atoms held where r²SCAN left them after a search in PBEsol, and corrected for its size", "program": "VASP 6.6.1, with our DFT code for the band gap and the permittivities, and pydefect 0.10.1 for the correction"}, "notes": ["Charges from +1 to −1 were calculated, in a supercell of 100 atoms whose images lie 9.8 Å apart. There, at one mean-value k-point, away from Γ, VASP relaxed eleven defect structures with PBEsol, and then, with r²SCAN, the best at each charge that the defect held. A relaxation stops, often at its first step in the second functional, once it is predicted to gain under 4 meV more in the first or 8 meV in the second, and that gain is counted. One that runs out of steps may have up to 50 meV left. The size correction (after Kumagai and Oba) uses a static permittivity of 9 to 27 by axis. Of two sites it is on the one that is lowest at a charge of +1, by 0.06 eV in PBEsol. Its other charges were started only there, and on another site its levels may differ.", "Only the nearest neighbours are listed, so longer bonds may be left out.", "In such a compound of V, HSE06's gap may be too wide as well as too narrow, and the levels' depths err with it.", "The remaining notes are on the crystal's structure and ground state.", "r²SCAN puts Cu's and Ag's filled d levels too high, so such a compound's gap is typically 0.8 to 1.5 eV too narrow, and can close."], "caution": "Some of these results are doubtful; see the notes after them.", "structure": {"cell": {"a": 6.424, "b": 6.376, "c": 7.098, "alpha": 92.69, "beta": 115.85, "gamma": 89.47}, "sites": [["Ag", "2i", 0.1098, 0.3851, 0.2106], ["Ag", "2i", 0.3136, 0.5956, 0.6514], ["V", "2i", 0.1196, 0.08, 0.7296], ["As", "2i", 0.3461, 0.8504, 0.1906], ["O", "2i", 0.0022, 0.7952, 0.4999], ["O", "2i", 0.1653, 0.9966, 0.2579], ["O", "2i", 0.2103, 0.2685, 0.9083], ["O", "2i", 0.2259, 0.8114, 0.926], ["O", "2i", 0.3963, 0.6191, 0.3075], ["O", "2i", 0.4075, 0.0053, 0.7201]], "relaxed_in": "r²SCAN", "starting_structure": "a calculated one from the Materials Project"}, "values": {"host_band_gap_eV": 2.91, "stable_charges": [1, 0], "further_charges_may_be_stable": true, "transition_levels": [{"charges": "+1/0", "above_valence_band_eV": 1.98, "below_conduction_band_eV": 0.92}]}, "ground_state": {"method": "r²SCAN", "program": "our DFT code", "energy_above_hull_meV_per_atom": 1, "magnetic_order": "none"}, "notes_on_the_results": {"notes": ["VASP then ran HSE06 on two of the defect's structures and on the perfect cell, with the atoms held. Those are the states that were stable in r²SCAN or might become so, and the hybrid hasn't tested any other charge. The valence-band top is the perfect cell's highest level, moved by r²SCAN's step from its k-point to the true top, and the gap of 2.9 eV is HSE06's by our DFT code.", "As the Fermi level rises through the gap, the defect's charge goes from +1 to 0. (+1/0) lies 1.98 eV above the valence-band top and 0.92 eV below the conduction-band bottom. No negative state was found to be stable in the gap (but no starting structure put a second electron into the first one's distortion).", "Counting from the valence-band top, the study from r²SCAN's energies, in the same gap, has (+1/0) at 2.34 eV. That study's energy at a charge of 0 isn't plain r²SCAN's, whose self-interaction tends to spread a carrier. The trapped electron's energy is taken from its orbital, as calculated in the same structure without that carrier.", "At a charge of +1, it has 7 O at 2.44 to 2.84 Å, where Ag had 5 O at 2.22 to 2.73 Å, and lies 0.4 Å off the site. At a charge of 0, with one unpaired electron and 81% of the atoms' spin on one V, it has 7 O at 2.43 to 2.88 Å, where Ag had 5 O at 2.22 to 2.73 Å, and lies 0.4 Å off the site.", "At a charge of 0, HSE06 leaves a force of 1.7 eV/Å, net of any in the perfect cell, on an atom, so that state might gain up to some tenths of an eV by relaxing. With self-interaction taken out, the study in r²SCAN traps an electron 0.57 eV from the conduction-band bottom, at a charge of 0. Methods can differ by half an eV or more on such a carrier, even on one structure.", "At a charge of −1 the extra electrons spread widely from each of the search's usual starting structures that settled in PBEsol, whose conduction band lies too low. So four distorted starting structures were relaxed again at a k-point where that band lies 0.15 eV higher. None gave a settled structure with those electrons localised in the gap. A DX centre isn't ruled out.", "The remaining notes are on the crystal's structure and ground state.", "The crystal's relaxation moved far from the starting structure."], "on_the_method": {"known_error": "Twenty donors' levels were 0.13 eV from measured ones on average, but the eight deeper than 0.1 eV were 0.3 off and the worst 1.2."}}, "run_times": {"this_property": ["Our DFT code, r²SCAN single point (20 atoms, 36 k-points): 11 s on 4 vCPUs (AMD EPYC).", "Our DFT code, HSE06 single point with band energies (20 atoms, 36 k-points, bands at 8 k-points): 3.4 min on 16 vCPUs (AMD EPYC).", "Our DFT code, r²SCAN single point with band energies (20 atoms, 72 k-points, bands at 4 k-points): 10 s on 16 vCPUs (AMD EPYC).", "Our DFT code, r²SCAN DFPT Γ-point phonons, permittivity and Born charges with their ground state (20 atoms, 72 k-points, further k-points of its own for the field's response): 2.2 min on 16 vCPUs (AMD EPYC).", "Our DFT code, r²SCAN DFPT Γ-point phonons with their ground state (20 atoms, 240 k-points): 4.2 min on 16 vCPUs (AMD EPYC).", "pydefect, finite-size charge corrections, 17 runs: 2 to 5 s each on 4 vCPUs (AMD EPYC), summing to 47 s.", "Its runs, timed or not, include those on the perfect crystal, and the semilocal search for the defect's structures."]}}